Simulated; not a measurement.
{"formula": "MgFe2PaO6", "space_group": "R3", "property": "refractive index and optical absorption", "method": {"name": "r²SCAN+U by independent particles, moved to HSE06's gap, without excitons, local fields, phonons or spin–orbit coupling", "program": "dft", "known_error": "We have no test on magnets, and in our tests on 54 other crystals with direct gaps over 1.2 eV, it missed the refractive index measured below the gap by 3% on average."}, "notes": ["In a magnet one shift for all transitions is crude, and those within an ion's own shell, which colour many such crystals, are missing. If p, d or f levels of Pa form a band edge, spin–orbit coupling mixes them, which can brighten a weak or forbidden transition, though not one that parity forbids. r²SCAN+U misplaces the f levels of Pa, so the transitions from or to them are unreliable.", "The onsets share the error of HSE06's gap. In our tests on 44 magnetic insulators of 3d metals, HSE06 missed the measured gap, mostly an edge of absorption, by 0.7 eV on average, and was usually too wide.", "Coordinates of k are in the reciprocal axes of the conventional cell.", "The remaining notes are on the crystal's structure and ground state.", "Few compounds of Pa have been made, so a missing competing phase is likelier than usual.", "In our tests on oxides, the gap in r²SCAN with a U missed measured ones by 0.5 eV on average, and was about as often too wide as too narrow.", "r²SCAN+U can choose the wrong magnetic order, or give one to a crystal that really has none."], "caution": "The crystal's structure or ground state is in some doubt; see the notes after the results.", "structure": {"cell": {"a": 5.377, "c": 13.996}, "sites": [["Mg", "3a", 0, 0, 0], ["Fe", "3a", 0, 0, 0.209], ["Fe", "3a", 0, 0, 0.7076], ["Pa", "3a", 0, 0, 0.4982], ["O", "9b", 0.0289, 0.6841, 0.27], ["O", "9b", 0.0517, 0.3682, 0.7716]], "relaxed_in": "r²SCAN+U (U = 2.5 eV on Fe)", "starting_structure": "a calculated one from the Alexandria database"}, "values": {"refractive_index_at_long_wavelengths": 2.14, "electronic_permittivity": 4.6, "refractive_index_at_589_nm": 2.24, "refractive_index_at_589_nm_by_polarisation": {"across c": 2.24, "along c": 2.23}, "birefringence_at_long_wavelengths": 0.019, "birefringence_at_589_nm": 0.012, "abbe_number": null, "onset_of_direct_absorption_at_1_per_μm_eV": 3.09, "onset_above_band_gap_eV": 1.24, "onset_of_direct_absorption_at_10_per_μm_eV": 3.14, "direct_absorption_at_589_nm_per_μm": 0, "efficiency_of_an_ideal_solar_cell_0.5_μm_thick_by_direct_absorption_percent": 1.4}, "ground_state": {"method": "r²SCAN+U", "program": "dft", "energy_above_hull_meV_per_atom": 76, "magnetic_order": "ferrimagnetic"}, "notes_on_the_results": {"notes": ["Every transition is moved up by 1.10 eV, which makes the least direct gap 3.09 eV, as in HSE06. The band gap in HSE06 is 1.84 eV, and without a phonon or the flip of a spin nothing is absorbed between the two.", "The transition across r²SCAN+U's least direct gap, at the zone-boundary point k = (0.5, 0, 0.5), is weak: its Kane energy 2|p|²/m is 0.02 eV, as a mean over polarisations (0.00 across c and 0.05 along c). No transition at that point up to 3.0 eV higher has a mean Kane energy of 1 eV. But absorption is strong just above that gap, so the transition across the least direct gap doesn't describe the edge.", "The polarisations' onsets lie close together: their spread, from where one reaches 1 per μm to where all do, is 0.02 eV.", "Up to 10 eV, the mean ε₂, smoothed by 0.1 eV, has 5 peaks, of which the lowest in energy and the most prominent are 2.8 at 3.9 eV, 4.2 at 5.8 eV, 4.1 at 6.7 eV and 4.0 at 7.4 eV.", "The mean index rises by 0.0854 from 656 to 486 nm, for an Abbe number of 14.5, which doesn't count, since with the flip of a spin the crystal could absorb some of that light across its band gap.", "Sunlight (AM1.5G) offers 18.4 mA/cm² above the band gap of 1.84 eV, of which a film 500 nm thick on a mirror, with no reflection at its front, absorbs 1.1 by direct transitions. With only the radiative loss of a perfect absorber with that gap, a film's efficiency would be 1.4%.", "The remaining notes are on the crystal's structure and ground state.", "The lowest calculated mixture of competing phases rests on the fitted energy of Fe, with which that metal's compounds are usually off by 0.1 eV for each of its atoms, and seldom by over 0.3. Alloys and other metal-rich compounds of Fe are left out in r²SCAN+U, and one of them might lower the mixture."]}, "run_times": {"this_property": ["HSE06 single point (10 atoms, 4×4×4 k-mesh, spin-polarised): 30 s on 16 vCPUs (AMD EPYC).", "r²SCAN+U single point with independent-particle optics, 2 runs (10 atoms, 7×7×7 k-mesh, spin-polarised): 42 s (1 k-point for the optics, 37 empty bands) and 14 min (50 empty bands, k·p interpolation between the k-points) on 4 vCPUs (AMD EPYC).", "Together these used 66 vCPU-minutes."]}}